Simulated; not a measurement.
{"property": "cleavage", "host": "TaAl3", "host_structure": "D0₂₂", "plane": "(1 0 1)", "series": ["The cleavage of D0₂₂ TaAl3", "The cleavage of D0₂₂ crystals on (1 0 1)"], "definition": "The work of separation is the energy to part the crystal at a cut, per unit area, and so is the sum of the two new faces' energies. The rigid one moves the two sides apart with no atom relaxed, and the traction is its slope with the opening. The cut is the one with the lowest relaxed work that was found in the plane's own cell, and the lowest work also counts any wider cell that was searched. Griffith's toughness is the stress intensity at which a sharp mode-I crack on this plane releases the lowest work, by anisotropic elasticity in plane strain. It is given as a range over the directions of the crack's front. It leaves out lattice trapping and plastic flow, so a ductile metal's real toughness is far higher. The z axis is the plane's normal, so a slab's upper face is (1 0 1).", "method": "r²SCAN in VASP 6.6.1 (a patched build), on 20 atoms that are 17.5 Å thick, in a cell of 3.83 × 5.04 Å at 68°, with about 12.5 Å of vacuum once they're apart. The learned potential PET-MAD ranked 4 cuts of the plane's own cell, and searched the lowest for other forms, in 176 relaxations from shakes and bursts of heat. It searched 2 doubled cells likewise, for reconstructions and stepped cuts, in 812 more. r²SCAN then relaxed the starts that are listed, and every value and structure here is DFT's. No atom was added or removed, and a reconstruction of a longer period would be missed. Proposed forms in which a layer peels off were left out, since in a metastable crystal they begin another phase. So were clean faces on which the search's heat or hard shakes had put an atom on another element's site, or sunk one metal below another, which takes diffusion. The slab's middle, with 6 of its atoms, was held as in the crystal. The rest was relaxed on 48 k-points, and the energy is on 125 k-points, with Methfessel–Paxton smearing of 0.2 eV and, where its faces differ, a dipole correction. A relaxation had that only if the slab has a gap and its two vacuum levels differ by over 1 eV. The closed cell has the same points in the plane, and its cut was opened by lengthening its third vector, with fewer points along that as it opens, which can move the curve's tail by up to 3% of the work. All values are from plane waves to 600 eV and the PAW datasets Ta_sv_GW and Al. Stresses were corrected for the basis's Pulay stress. Moments, parallel on each face, were tried on any d elements among the atoms that lose bonds. A magnetic state is given if it's over 4 meV lower, so where moments are just setting in, a traction can be too high by a few per cent of the peak. PBEsol, RPBE and r²SCAN+rVV10 repeated the key energies, and the traction at r²SCAN's peak, as single points on its structures, strained to their own lattices, but for r²SCAN+rVV10, which is on r²SCAN's. The other functionals had the starting moments of r²SCAN's magnetic states, and tried no others. Bader's charges are from critic2. Neighbours are listed out to 3.31 Å, or to 1.22 times the nearest one's distance if that is more, and gaps are those on the k-mesh. There is no spin–orbit coupling, zero-point motion or temperature.", "known_errors": "The main method missed its check against published measurements, most of them taken from abstracts or at second hand: Griffith's toughness was off by 64% (1.3 MPa√m) at the median of 12 measured planes of metallic crystals, and too low in 9, as plastic flow adds to the real one, and the order was right in 60% of the pairs whose measurements differ by over 30%. The plane of lowest toughness was one that is seen to cleave most readily in 36 of 47 crystals. In a sample of planes, a finer k-mesh or a thicker slab moved the work by under 1%, but by 3% where a face reconstructs deeply. Single points in a second code, our DFT code, on the same structures gave most works within 2%, and all within about 4%. With dispersion a slab still attracts its images: twice the vacuum raised such functionals' works by up to 0.013 J/m², which is 3% of a layered crystal's. A harder search of the wider cells was then added wherever a wider form competes, except in metallic elements, but such a plane may have a still lower one. The traction is that of the cut of the lowest rigid work, and on the learned potential another cut's peak is over 10% lower in 4% of planes.", "doubts": ["Some of these results are doubtful; see the notes after them."], "rigid_work_of_separation_J_per_m2": {"r2SCAN": 4.68, "PBEsol": 4.7, "RPBE": 4.01, "r2SCAN+rVV10": 5.07}, "relaxed_work_of_separation_J_per_m2": {"r2SCAN": 4.6, "PBEsol": 4.62, "RPBE": 3.94, "r2SCAN+rVV10": 4.99}, "relaxed_work_of_separation_in_a_wider_cell_J_per_m2": {"r2SCAN": 4.1, "PBEsol": 4.13, "RPBE": 3.47, "r2SCAN+rVV10": 4.49}, "agreement_on_the_lowest_work": "The methods span 1.02 J/m², or 25% of their mean size.", "peak_traction_GPa": {"r2SCAN": 28.5, "PBEsol": 26.7, "RPBE": 24.1, "r2SCAN+rVV10": 29.1}, "agreement_on_the_traction": "The methods span 5 GPa, or 18% of their mean size.", "opening_at_the_peak_r2SCAN_ang": 0.64, "Griffith_toughness_r2SCAN_MPa_sqrt_m": [1.06, 1.07], "stiffness_along_the_normal_r2SCAN_GPa": 279, "cut": {"bonds_broken_in_the_cell": "2 Ta–Al of 2.71 Å, 2 Al–Al of 2.71 Å, 4 Al–Al of 2.86 Å, 2 Ta–Al of 2.86 Å", "outermost_atoms": "1 Al on both faces", "gap_between_its_atomic_planes_ang": 0.87, "bonds_broken_per_nm2": 56.0, "rigid_work_per_broken_bond_r2SCAN_eV": 0.52}, "perfect_crystal_r2SCAN": {"space_group": "I4/mmm (139)", "conventional_cell_to_which_the_indices_refer": {"a_ang": 3.833, "c_ang": 8.496}, "atoms": [{"element": "Al", "neighbours_ang": "4 Ta at 2.710, 8 Al at 2.861", "bader_charge_e": 0.56}, {"element": "Al", "neighbours_ang": "4 Al at 2.710, 4 Al at 2.861, 4 Ta at 2.861", "bader_charge_e": 0.44}, {"element": "Ta", "neighbours_ang": "4 Al at 2.710, 8 Al at 2.861", "bader_charge_e": -1.44}]}, "rigid_opening_r2SCAN": {"columns": ["opening_ang", "energy_J_per_m2", "traction_GPa", "largest_moment_muB"], "rows": ["0 | 0.0 | 0.01 | –", "0.15 | 0.109 | 13.6 | –", "0.3 | 0.381 | 22.1 | –", "0.45 | 0.752 | 26.7 | –", "0.6 | 1.166 | 28.4 | –", "0.64 | 1.28 | 28.5 | –", "0.8 | 1.731 | 27.7 | –", "1.05 | 2.385 | 24.4 | –", "1.4 | 3.127 | 18.0 | –", "1.9 | 3.816 | 10.2 | –", "2.6 | 4.317 | 4.74 | –", "3.6 | 4.57 | 1.4 | 0.1", "apart | 4.685 | – | 0.11"]}, "starts_on_the_coarser_mesh_r2SCAN": [{"start": "the rigid cut", "work_J_per_m2": 4.62}, {"start": "the rigid cut", "cut": {"bonds_broken_in_the_cell": "2 Ta–Al of 2.71 Å, 2 Al–Al of 2.71 Å, 4 Ta–Al of 2.86 Å, 2 Al–Al of 2.86 Å", "outermost_atoms": "1 Al on the upper face and 1 Ta on the lower", "gap_between_its_atomic_planes_ang": 0.87}, "work_J_per_m2": 5.56}, {"start": "the rigid cut", "cut": {"bonds_broken_in_the_cell": "2 Ta–Al of 2.71 Å, 2 Al–Al of 2.71 Å, 8 Ta–Al of 2.86 Å, 4 Al–Al of 2.86 Å", "outermost_atoms": "1 Ta on the upper face and 1 Al on the lower", "shape": "the sides interlock by 0.87 Å"}, "work_J_per_m2": 8.09}, {"start": "a trial of moments", "work_J_per_m2": 4.6, "ended": "as the one given"}, {"start": "a shake of the best", "work_J_per_m2": 4.6}, {"start": "the potential's lowest", "cells": 2, "cut": "another, which is stepped", "work_J_per_m2": 4.1}, {"start": "the potential's lowest", "cells": 2, "cut": "another, which is stepped", "work_J_per_m2": 4.53}, {"start": "a trial of moments", "cells": 2, "cut": "another, which is stepped", "work_J_per_m2": 4.1, "ended": "as the one given"}], "relaxed_slab_r2SCAN": {"work_function_eV": {"upper_face": 4.52, "lower_face": 3.84}, "moment_muB_per_cell": 0.71, "outermost_atoms_of_the_upper_face": [{"element": "Al", "depth_ang": 0.0, "moved_outwards_ang": -0.07, "moved_sideways_ang": 0.01, "neighbours_ang": "2 Al at 2.644, 1 Al at 2.751, 2 Ta at 2.801, 1 Ta at 2.922", "bader_charge_e": 0.21, "moment_muB": 0.02}, {"element": "Ta", "depth_ang": 0.84, "moved_outwards_ang": -0.04, "moved_sideways_ang": 0.07, "neighbours_ang": "2 Al at 2.669, 2 Al at 2.801, 1 Al at 2.824, 3 Al at 2.835, 1 Al at 2.922", "bader_charge_e": -1.09, "moment_muB": 0.08}, {"element": "Al", "depth_ang": 1.61, "moved_outwards_ang": 0.07, "moved_sideways_ang": 0.06, "neighbours_ang": "2 Al at 2.644, 2 Al at 2.729, 1 Ta at 2.824, 2 Ta at 2.834, 3 Al at 2.876, 1 Ta at 2.961", "bader_charge_e": 0.57, "moment_muB": 0.0}], "outermost_atoms_of_the_lower_face": [{"element": "Al", "depth_ang": 0.0, "moved_outwards_ang": -0.08, "moved_sideways_ang": 0.21, "neighbours_ang": "1 Al at 2.712, 2 Ta at 2.717, 2 Al at 2.742, 1 Al at 2.972", "bader_charge_e": 0.17, "moment_muB": 0.09}, {"element": "Al", "depth_ang": 0.79, "moved_outwards_ang": 0.0, "moved_sideways_ang": 0.07, "neighbours_ang": "2 Al at 2.729, 2 Al at 2.742, 2 Ta at 2.812, 1 Al at 2.847, 1 Ta at 2.919, 1 Al at 2.972", "bader_charge_e": 0.27, "moment_muB": 0.0}, {"element": "Ta", "depth_ang": 1.65, "moved_outwards_ang": 0.01, "moved_sideways_ang": 0.0, "neighbours_ang": "4 Al at 2.715, 2 Al at 2.812, 2 Al at 2.862, 2 Al at 2.872, 1 Al at 2.919", "bader_charge_e": -1.22, "moment_muB": 0.06}], "structure": {"cell_ang": [[3.833, 0.0, 0.0], [1.916, 4.66, 0.0], [0.0, 0.0, 29.1]], "atoms_ang": ["Al 0.000 -4.082 6.336", "Al 0.000 -1.217 7.125", "Ta 0.000 1.574 7.984", "Al -1.916 -0.372 8.875", "Al 0.000 -2.326 9.747", "Al 0.000 0.425 10.611", "Ta 0.000 3.152 11.493", "Al -1.916 1.216 12.364", "Al 0.000 -0.720 13.238", "Al 0.000 2.005 14.111", "Ta 0.000 4.729 14.985", "Al -1.916 2.793 15.858", "Al 0.000 0.857 16.731", "Al 0.000 3.586 17.619", "Ta 0.000 6.306 18.466", "Al -1.916 4.360 19.370", "Al 0.000 2.375 20.247", "Al 0.000 5.095 21.168", "Ta 0.000 7.813 21.935", "Al -1.916 5.951 22.775"]}}, "slab_in_the_wider_cell_r2SCAN": {"cell": "5.04 × 7.40 Å at 73°", "sort": "a stepped cut, which shares the atoms otherwise between the sides", "work_function_eV": 4.38, "moment_muB_per_cell": 1.37, "outermost_atoms_of_either_face": [{"element": "Al", "depth_ang": 0.0, "neighbours_ang": "2 Al at 2.694, 1 Ta at 2.712, 1 Al at 2.721, 1 Ta at 2.734, 1 Al at 2.978", "bader_charge_e": 0.04, "moment_muB": 0.0}, {"element": "Al", "depth_ang": 0.73, "neighbours_ang": "1 Al at 2.682, 1 Al at 2.721, 1 Al at 2.734, 1 Al at 2.821, 2 Ta at 2.834, 1 Ta at 2.949", "bader_charge_e": 0.18, "moment_muB": 0.0}, {"element": "Al", "depth_ang": 0.74, "neighbours_ang": "1 Al at 2.676, 1 Al at 2.697, 1 Al at 2.738, 1 Al at 2.826, 2 Ta at 2.831, 1 Ta at 2.938, 1 Al at 2.978", "bader_charge_e": 0.29, "moment_muB": 0.0}, {"element": "Ta", "depth_ang": 1.65, "neighbours_ang": "2 Al at 2.672, 1 Al at 2.712, 3 Al at 2.823, 2 Al at 2.835, 1 Al at 2.875, 1 Al at 2.938", "bader_charge_e": -0.98, "moment_muB": 0.19}, {"element": "Ta", "depth_ang": 1.67, "neighbours_ang": "2 Al at 2.670, 1 Al at 2.734, 2 Al at 2.801, 3 Al at 2.833, 1 Al at 2.850, 1 Al at 2.949", "bader_charge_e": -1.14, "moment_muB": 0.18}], "structure": {"cell_ang": [[1.916, 4.66, 0.0], [-5.749, 4.66, 0.0], [0.0, 0.0, 30.0]], "atoms_ang": ["Al -0.010 -4.048 6.382", "Al 3.838 -2.259 9.723", "Al 0.014 -1.162 7.119", "Al 3.816 -1.182 7.115", "Ta 0.013 1.629 8.036", "Ta 3.823 1.613 8.056", "Al -1.920 -0.297 8.753", "Al 1.924 -0.338 8.900", "Al -0.003 -2.232 9.735", "Al 3.833 -0.719 13.237", "Al -0.014 0.451 10.600", "Al 3.850 0.441 10.603", "Ta 0.000 3.166 11.500", "Ta 3.831 3.160 11.509", "Al -1.915 1.224 12.356", "Al 1.916 1.219 12.353", "Al 0.000 -0.719 13.237", "Al 3.833 0.857 16.731", "Al 0.000 2.005 14.111", "Al 3.833 2.005 14.111", "Ta 0.000 4.729 14.984", "Ta 3.833 4.729 14.984", "Al -1.917 2.793 15.858", "Al 1.916 2.793 15.858", "Al 0.000 0.857 16.731", "Al 3.836 2.370 20.234", "Al -0.001 3.573 17.612", "Al 3.834 3.579 17.616", "Ta 0.000 6.292 18.469", "Ta 3.834 6.298 18.459", "Al -1.902 4.346 19.369", "Al 1.899 4.356 19.366", "Al -0.005 2.396 20.246", "Al 3.843 4.185 23.587", "Al 0.003 5.095 21.215", "Al 3.825 5.135 21.069", "Ta -0.013 7.829 21.932", "Ta 3.842 7.845 21.913", "Al -1.931 5.960 22.850", "Al 1.934 5.980 22.854"]}}, "notes_on_the_results": {"doubts": ["From either of two starts, a single point for PBEsol's value kept under half the moments of the state that it repeats, so it may be another magnetic state's.", "From either of two starts, a single point for RPBE's value kept under half the moments of the state that it repeats, so it may be another magnetic state's.", "r²SCAN gave the host's atoms at the faces moments of up to 0.19 μB, though the crystal isn't a magnet. It tends to overstate metals' magnetism."]}, "run_times": ["r²SCAN relaxation of the crystal, in VASP (4 atoms): 631 s on 16 vCPUs (AMD EPYC).", "a search of cuts and their faces on the learned potential PET-MAD, 2 runs (20 atoms): 353 to 467 s each on 16 vCPUs (AMD EPYC, Intel Xeon).", "r²SCAN relaxation of a slab, in VASP, 4 runs (20 atoms): 729 to 3,026 s each on 16 vCPUs (AMD EPYC, Intel Xeon).", "r²SCAN relaxation of a slab, from a shake, in VASP (20 atoms): 2,362 s on 16 vCPUs (AMD EPYC).", "r²SCAN single point of a slab, in VASP, 5 runs (20 atoms): 542 to 2,169 s each on 16 vCPUs (AMD EPYC).", "r²SCAN single point of the closed cell, in VASP (20 atoms): 596 s on 16 vCPUs (AMD EPYC).", "r²SCAN single point of a partly opened cut, in VASP, 11 runs (20 atoms): 349 to 2,868 s each on 16 vCPUs (AMD EPYC, Intel Xeon).", "PBEsol relaxation of the crystal, in VASP (4 atoms): 64 s on 16 vCPUs (AMD EPYC).", "PBEsol single point of the closed cell, in VASP (20 atoms): 347 s on 16 vCPUs (AMD EPYC).", "PBEsol single point of a slab, in VASP, 4 runs (20 atoms): 861 to 933 s each on 16 vCPUs (AMD EPYC, Intel Xeon).", "PBEsol single point of a partly opened cut, in VASP (20 atoms): 191 s on 16 vCPUs (AMD EPYC).", "RPBE relaxation of the crystal, in VASP (4 atoms): 93 s on 16 vCPUs (AMD EPYC).", "RPBE single point of the closed cell, in VASP (20 atoms): 313 s on 16 vCPUs (AMD EPYC).", "RPBE single point of a slab, in VASP, 4 runs (20 atoms): 757 to 1,398 s each on 16 vCPUs (AMD EPYC, Intel Xeon).", "RPBE single point of a partly opened cut, in VASP (20 atoms): 197 s on 16 vCPUs (AMD EPYC).", "r²SCAN+rVV10 single point of the closed cell, in VASP (20 atoms): 397 s on 16 vCPUs (AMD EPYC).", "r²SCAN+rVV10 single point of a slab, in VASP, 2 runs (20 atoms): 1,912 to 1,998 s each on 16 vCPUs (AMD EPYC).", "r²SCAN+rVV10 single point of a partly opened cut, in VASP (20 atoms): 537 s on 16 vCPUs (AMD EPYC).", "a search of faces in a wider cell on the learned potential PET-MAD, 4 runs (40 atoms): 402 to 1,876 s each on 16 vCPUs (AMD EPYC).", "r²SCAN relaxation of a slab, in VASP, 5 runs (40 atoms): 945 to 4,768 s each on 32 vCPUs (AMD EPYC, Intel Xeon).", "r²SCAN single point of a slab, in VASP, 2 runs (40 atoms): 3,619 to 3,933 s each on 32 vCPUs (AMD EPYC, Intel Xeon).", "PBEsol single point of a slab, in VASP, 4 runs (40 atoms): 1,533 to 3,374 s each on 32 vCPUs (AMD EPYC, Intel Xeon).", "RPBE single point of a slab, in VASP, 4 runs (40 atoms): 1,642 to 5,302 s each on 32 vCPUs (AMD EPYC, Intel Xeon).", "r²SCAN+rVV10 single point of a slab, in VASP, 2 runs (40 atoms): 2,820 to 4,288 s each on 32 vCPUs (AMD EPYC).", "r²SCAN phonons and stiffness of the unstrained crystal, in VASP (32 atoms): 1,838 s on 32 vCPUs (Intel Xeon)."]}